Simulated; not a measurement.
{"formula": "Ca6TeS4", "space_group": "Cmcm", "property": "Bader charges", "method": {"name": "r²SCAN+rVV10, with Bader's analysis of the density", "program": "our DFT code", "known_error": "In our tests on over 100 crystals, our DFT code's and VASP's mean charges of an element differed by 0.01 e in the median, and by about 0.3 e at most, in perchlorates, where our DFT code's match a calculation with all the electrons."}, "notes": ["Sites are numbered by element in the order of the structure's list, and are given only where an element's atoms differ by 0.05 e or more.", "A Bader charge is not an oxidation state: in a salt it's usually smaller, and in an alloy it also counts how the atoms share the space.", "Our own script averages the atoms' charges, and gives any maximum of the density on a bond between two like atoms of a non-metal or metalloid to those atoms.", "The values leave out spin–orbit coupling.", "The remaining notes are on the crystal's structure and ground state.", "r²SCAN+rVV10 can give a metal moments that are too large, or that the real one lacks, and can choose the wrong order."], "caution": "Some of these results are doubtful; see the notes after them.", "structure": {"cell": {"a": 4.076, "b": 13.34, "c": 20.496}, "sites": [["Ca", "4a", 0, 0, 0], ["Ca", "4c", 0, 0.1579, 0.25], ["Ca", "8f", 0, 0.2722, 0.5804], ["Ca", "8f", 0, 0.4643, 0.1602], ["Te", "4c", 0, 0.837, 0.25], ["S", "8f", 0, 0.0956, 0.1221], ["S", "8f", 0, 0.3635, 0.0434]], "relaxed_in": "r²SCAN+rVV10", "starting_structure": "a calculated one from the Alexandria database"}, "values": {"mean_charges_e": null}, "ground_state": {"method": "r²SCAN+rVV10", "program": "our DFT code", "energy_above_hull_meV_per_atom": 85, "magnetic_order": "ferromagnetic", "kind_of_order_is_decided_in_this_method": false}, "notes_on_the_results": {"notes": ["A run for this analysis departs from the ground state's: a moment differs by 0.82 μB. So one of the two isn't converged, or they are in different states. For that reason its figures, which follow, don't count as the crystal's values.", "Bader charges, in e, as each element's mean: Ca +1.41, Te −1.62 and S −1.59.", "The density has maxima away from the nuclei, whose 0.44 electrons per formula unit belong to no atom.", "Where an element's atoms differ, their charges by site are: Ca1 +1.47, Ca2 +1.30, Ca3 +1.48 and Ca4 +1.35.", "The atoms' regions have mean volumes, in Å³, of: Ca 14.7, Te 50.8 and S 33.3. They leave out 2% of the cell, where the density is under 0.001 electrons per bohr³ or belongs to no atom.", "The remaining notes are on the crystal's structure and ground state.", "The magnetic order is undecided, since a rougher run with opposed spins, which are slight within the atomic spheres, ended near or below parallel spins and wasn't followed up."]}, "run_times": {"this_property": ["Our DFT code, r²SCAN+rVV10 single point with Bader charges, 2 runs (22 atoms, 160 k-points, spin-polarised): 85 s to 3.8 min each on 16 vCPUs."]}}